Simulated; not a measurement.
{"formula": "MgPtZn", "space_group": "P-6m2", "property": "electric field gradients and quadrupole couplings", "method": {"name": "r²SCAN", "program": "dft", "known_error": "These runs use's own PAW data, which differ from the ground state's."}, "notes": ["The gradients are for atoms at rest. Vzz is the tensor's principal value of largest size. A coupling is the size of eQVzz/h, for the isotope's tabulated quadrupole moment Q (Stone, IAEA, INDC(NDS)-0833, 2021).", "Spin–orbit coupling is left out, which can move the gradients at and beside Pt. In our tests it moved some heavy elements' by next to nothing, and Bi's in Bi₂Se₃ by over half.", "We haven't compared a gradient at Pt with measurement, so the known error doesn't cover it."], "caution": "Some of these results are doubtful; see the notes after them.", "structure": {"cell": {"a": 4.347, "c": 2.894}, "sites": [["Mg", "1a", 0, 0, 0], ["Pt", "1d", "1/3", "2/3", 0.5], ["Zn", "1f", "2/3", "1/3", 0.5]], "relaxed_in": "r²SCAN", "starting_structure": "a calculated one from the Alexandria database"}, "values": {"sites": {"Mg": {"Vzz_1e21_V_per_m2": 0.03}, "Pt": {"Vzz_1e21_V_per_m2": -9.46, "asymmetry": 0.0, "Vzz_axis": "along c"}, "Zn": {"Vzz_1e21_V_per_m2": 9.75, "asymmetry": 0.0, "isotope": "67Zn", "quadrupole_coupling_size_MHz": 28.8, "highest_NQR_line_MHz": 8.63}}}, "ground_state": {"method": "r²SCAN", "program": "dft", "energy_above_hull_meV_per_atom": 55, "magnetic_order": "none"}, "notes_on_the_results": {"notes": ["By Löwdin's projections in the DFT code, Pt's d orbitals hold 9.37 electrons, and dxy + dx²−y² − (dxz + dyz)/2 − dz² is +0.05, with z along the axis of Vzz. These counts move charge from anions to cations, so they compare only between sites with like neighbours, and to about 0.03 electron. A positive imbalance makes Vzz more positive, but uneven p orbitals, which aren't counted, often outweigh it.", "The gradient at Pt is what is left of large parts that cancel.", "At Mg and Zn, a coarser mesh of k-points may change the gradient by up to a quarter, or by 0.04 × 10²¹ V/m² where it is small.", "At Mg the asymmetry comes out as 0.00, and 25Mg's coupling and highest NQR line as 0.146 and 0.044 MHz. Only Vzz is given as a value, and it shows only that the gradient is near zero, since in a metal so small a one may be mostly the k-mesh's noise.", "The remaining notes are on the crystal's structure and ground state.", "The crystal lies 55 meV per atom above another structure of this formula, one built by analogy with a form of MgCoZn, in space group Imma."]}, "run_times": {"this_property": ["r²SCAN single point with electric field gradients (3 atoms, 26,364 k-points): 82 s on 4 vCPUs (Intel Xeon).", "r²SCAN single point with electric field gradients on a coarser k-mesh as a check (3 atoms, 10,108 k-points): 50 s on 4 vCPUs (Intel Xeon).", "r²SCAN single point (3 atoms, 5,175 k-points): 21 s on 4 vCPUs (Intel Xeon).", "Together these used 10 vCPU-minutes."]}}